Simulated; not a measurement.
{"formula": "Li2Sr2Nb4O13", "space_group": "I4/mmm", "property": "electric field gradients and quadrupole couplings", "method": {"name": "r²SCAN", "program": "dft", "known_error": "In our tests on 74 crystals, 83 quadrupole couplings of various elements lay typically 10% from the measured ones, and within 25% four times in five, though small ones can be far off."}, "notes": ["The gradients are for atoms at rest. Vzz is the tensor's principal value of largest size. A coupling is the size of eQVzz/h, for the isotope's tabulated quadrupole moment Q (Stone, IAEA, INDC(NDS)-0833, 2021). A site's number counts its element's sites in the structure's order.", "The remaining notes are on the crystal's structure and ground state.", "The gap in r²SCAN is typically 20 to 30% too narrow, by our tests."], "values": {"sites": {"Li": {"Vzz_1e21_V_per_m2": 0.22, "asymmetry": 0.0, "isotope": "7Li", "quadrupole_coupling_size_MHz": 0.214, "highest_NQR_line_MHz": 0.107}, "Sr": {"Vzz_1e21_V_per_m2": 0.142, "asymmetry": 0.0, "isotope": "87Sr", "quadrupole_coupling_size_MHz": 1.04, "highest_NQR_line_MHz": 0.174}, "Nb1": {"Vzz_1e21_V_per_m2": -2.12, "asymmetry": 0.0, "Vzz_axis": "along c (towards a neighbouring O)", "isotope": "93Nb", "quadrupole_coupling_size_MHz": 16.4, "highest_NQR_line_MHz": 2.74}, "Nb2": {"Vzz_1e21_V_per_m2": -3.42, "asymmetry": 0.0, "Vzz_axis": "along c (towards a neighbouring O)", "isotope": "93Nb", "quadrupole_coupling_size_MHz": 26.4, "highest_NQR_line_MHz": 4.41}, "O1": {"Vzz_1e21_V_per_m2": 0.1, "asymmetry": 0.0, "isotope": "17O", "quadrupole_coupling_size_MHz": 0.062, "highest_NQR_line_MHz": 0.019}, "O2": {"Vzz_1e21_V_per_m2": 2.1, "asymmetry": 0.0, "isotope": "17O", "quadrupole_coupling_size_MHz": 1.3, "highest_NQR_line_MHz": 0.39}, "O3": {"Vzz_1e21_V_per_m2": -2.21, "asymmetry": 0.0, "isotope": "17O", "quadrupole_coupling_size_MHz": 1.37, "highest_NQR_line_MHz": 0.411}, "O4": {"Vzz_1e21_V_per_m2": 2.24, "asymmetry": 0.58, "isotope": "17O", "quadrupole_coupling_size_MHz": 1.39, "highest_NQR_line_MHz": 0.394}, "O5": {"Vzz_1e21_V_per_m2": 1.72, "asymmetry": 0.57, "isotope": "17O", "quadrupole_coupling_size_MHz": 1.06, "highest_NQR_line_MHz": 0.302}}}, "structure": {"cell": {"a": 3.947, "c": 34.02}, "sites": [["Li", "4d", 0, 0.5, 0.25], ["Sr", "4e", 0, 0, 0.3831], ["Nb", "4e", 0, 0, 0.0562], ["Nb", "4e", 0, 0, 0.1789], ["O", "2a", 0, 0, 0], ["O", "4e", 0, 0, 0.117], ["O", "4e", 0, 0, 0.2338], ["O", "8g", 0, 0.5, 0.0626], ["O", "8g", 0, 0.5, 0.1732]], "relaxed_in": "r²SCAN", "starting_structure": "a calculated one from the Materials Project"}, "ground_state": {"method": "r²SCAN", "program": "dft", "energy_above_hull_meV_per_atom": 24, "magnetic_order": "none"}, "notes_on_the_results": {"notes": ["By Löwdin's projections, Nb1's d orbitals hold 2.97 electrons, and dxy + dx²−y² − (dxz + dyz)/2 − dz² is −0.03, with z along the axis of Vzz; Nb2's d orbitals hold 3.06 electrons, and dxy + dx²−y² − (dxz + dyz)/2 − dz² is −0.08, with z along the axis of Vzz. These counts move charge from anions to cations, so they compare only between sites with like neighbours, and to about 0.03 electron. A positive imbalance makes Vzz more positive, but uneven p orbitals, which aren't counted, often outweigh it."]}, "run_times": {"this_property": ["r²SCAN single point with electric field gradients (21 atoms, 200 k-points): 27 s on 4 vCPUs (Intel Xeon).", "r²SCAN single point (21 atoms, 200 k-points): 38 s on 4 vCPUs (Intel Xeon).", "Together these used 4.3 vCPU-minutes."]}}